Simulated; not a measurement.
{"formula": "Sr4Al6O12S", "space_group": "I-43m", "property": "relaxed structure and formation energy", "method": {"name": "r²SCAN", "program": "dft", "known_error": "On oxides and halides in our tests, it missed measured formation enthalpies by 0.07 eV per atom and volumes by 1% on average. Its competing phases and elements may have used one too. Put on one zero, their energies agreed within 0.13 meV per atom in nine of ten, but about one magnetic run in fifty ended in another state."}, "notes": ["A learned potential took the relaxation's first steps, and DFT finished it. No distortion of lower symmetry was looked for, except any that an order of spins or orbitals brings, so the crystal may be unstable against one.", "The hull is built from a list of measured and predicted phases of these elements, in the same method. Most of those were relaxed by a learned potential and then loosely by DFT, which in a few left the potential's cell as it was.", "Our list of phases has no other structure of this formula, so none was compared.", "The gap in r²SCAN is typically 20 to 30% too narrow, by our tests."], "structure": {"cell": {"a": 9.273}, "sites": [["Sr", "8c", 0.1848, 0.1848, 0.1848], ["Al", "12d", 0.25, 0.5, 0], ["O", "24g", 0.1521, 0.1521, 0.4474], ["S", "2a", 0, 0, 0]], "relaxed_in": "r²SCAN", "before_relaxation": {"source": "a calculated one from the Materials Project", "space_group": "I-43m", "cell": {"a": 9.347}, "sites": [["Sr", "8c", 0.1829, 0.1829, 0.1829], ["Al", "12d", 0.25, 0.5, 0], ["O", "24g", 0.1512, 0.1512, 0.4447], ["S", "2a", 0, 0, 0]]}}, "values": {"formation_energy_eV_per_atom": -3.239, "energy_above_hull_meV_per_atom": 9, "cohesive_energy_eV_per_atom": 6.1, "band_gap_eV": 3.77, "gap_is_direct": true, "least_direct_gap_eV": 3.77, "density_g_per_cm3": 3.07, "volume_Å3_per_atom": 17.34, "magnetic_order": "none", "dimensions_of_bonding": 3, "is_polar": false, "nearest_neighbours_Å": {"Al–O": 1.75, "Sr–O": 2.47, "Sr–S": 2.97}, "neighbours": {"Sr": "6 O (3 at 2.47 and 3 at 3.07 Å) and 1 S at 2.97 Å", "Al": "4 O at 1.75 Å [AlO₄ tetrahedron, angles 106 to 117°]", "O": "2 Al at 1.75 Å (140° apart) and 2 Sr at 2.47 and 3.07 Å", "S": "4 Sr at 2.97 Å"}, "shortest_distances_of_other_pairs_Å": {"Al–Al": 3.28, "Sr–Al": 3.44}, "lowest_mixture_of_other_formulas": [{"formula": "SrAl2O4", "space_group": "P2_1", "share_of_atoms": 0.913, "formation_energy_eV_per_atom": -3.323, "structure_is_from": "the Materials Project"}, {"formula": "SrS", "space_group": "Fm-3m", "share_of_atoms": 0.087, "formation_energy_eV_per_atom": -2.464, "structure_is_from": "the Materials Project"}], "energy_above_that_mixture_meV_per_atom": 9}, "notes_on_the_results": {"notes": ["Through its 6 O and 1 S, Sr shares edges with 6 Al, and corners with 9 Sr. Through its 4 O, Al shares edges with 4 Sr, and corners with 4 Al (Al–O–Al 140°).", "The formation energy is relative to fcc Sr (ferromagnetic in r²SCAN, unlike the real metal; the moments lower that metal by about 8 meV per Sr atom), fcc Al, O₂ molecules and orthorhombic S₈.", "The relaxed crystal is itself among the listed phases, one from the Materials Project, and the Materials Project or the COD lists a sample in its space group.", "No moments survive from a start with parallel spins.", "The band gap is direct, at Γ. The valence bands are as high at N, to within 0.01 eV."]}, "run_times": {"relaxation_and_ground_state": ["r²SCAN single point, 2 runs (23 atoms): 14 s (3×3×3 k-mesh, spin-polarised) and 18 s (5×5×5 k-mesh) on 4 vCPUs (AMD EPYC).", "r²SCAN relaxation (23 atoms, 3×3×3 k-mesh, 4 steps): 17 s on 4 vCPUs (AMD EPYC).", "r²SCAN single point with band energies, 2 runs (23 atoms, 3×3×3 k-mesh): 17 s (bands at 16 k-points) and 21 s (bands at 22 k-points) on 4 vCPUs (AMD EPYC).", "Together these used 5.8 vCPU-minutes."]}}